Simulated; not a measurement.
{"formula": "EuPdCd", "space_group": "Pnma", "property": "surface energy and work function", "of": {"face": "(0 0 1)", "termination": "Cd, with Pd at 0.57 Å beneath it as cut"}, "method": {"name": "r²SCAN on a slab", "program": "dft", "known_error": "In our r²SCAN tests on four faces of Fe and Ni, work functions were 0.25 to 1.0 eV too low, and Fe's mean surface energy matched measurement; other magnets' are untested."}, "notes": ["The slab was started in the crystal's magnetic order, and no other was tried at the face.", "The surface stress is rough: in our test on one face of a metal, it went from 0.8 to 1.9 N/m with the mesh and the thickness.", "The moments are sizes, for each element's outermost atoms, however deep those lie. Each is within a sphere whose radius is about 0.4 of its atom's shortest bond, so a change in that bond at the face changes the value by that alone.", "The slab is bare and stoichiometric. A learned potential (PET-OMat) chose its cut and starting positions, from which r²SCAN relaxed it. A reconstruction may have been missed, and no other thickness was tried.", "The remaining notes are on the crystal's structure and ground state.", "r²SCAN puts Eu's filled 4f levels too high, which narrows the gap of a compound of divalent Eu or closes it, and its volume can be 5% too small.", "r²SCAN can choose the wrong magnetic order in a metal."], "caution": "The crystal's structure or ground state is in some doubt; see the notes after the results.", "structure": {"cell": {"a": 7.41, "b": 4.372, "c": 8.645}, "sites": [["Eu", "4c", 0.0361, 0.25, 0.181], ["Pd", "4c", 0.2609, 0.25, 0.8725], ["Cd", "4c", 0.1402, 0.25, 0.5619]], "relaxed_in": "r²SCAN", "starting_structure": "a measured one from the Crystallography Open Database", "slab": {"atoms": 24, "thickness_A": 17.3, "surface_cell": {"a": 4.37, "b": 7.41, "gamma": 90.0}}}, "values": {"surface_energy_J_per_m2": 0.93, "work_function_eV": 3.61, "tensile_surface_stress_averaged_over_directions_N_per_m": 0.7, "outer_atoms_move_out_from_slab_middle_A": {"Cd": -0.02}, "moment_within_spheres_of_topmost_atoms_μB": {"Eu": 6.85}, "their_moment_within_spheres_in_the_crystal_μB": {"Eu": 6.81}}, "ground_state": {"method": "r²SCAN", "program": "dft", "energy_above_hull_meV_per_atom": 0, "magnetic_order": "ferromagnetic"}, "notes_on_the_results": {"notes": ["The cut breaks 12.3 Eu–Cd (3.38 to 3.61 Å), 12.3 Pd–Cd (2.83 Å), 6.2 Cd–Cd (3.20 Å), 6.2 Eu–Eu (3.85 Å) and 6.2 Eu–Pd (3.14 Å) bonds per nm², for the two new faces together.", "Another cut of this face gives 0.96 J/m².", "The remaining notes are on the crystal's structure and ground state.", "Learned potentials relaxed some other structures of this formula and put them higher, and DFT didn't calculate them, so one may still be lower."]}, "run_times": {"this_property": ["The learned potential PET-OMat, first guess at the structure, which DFT may not use (12 atoms): 7 s on 4 vCPUs (Intel Xeon).", "The learned potential PET-OMat, screening and relaxations of candidate slabs, 3 runs (at most 96 atoms): from 27 s (1 face) to 2.3 min (13 faces) on 16 vCPUs (Intel Xeon), summing to 3.3 min.", "r²SCAN relaxation in a fixed cell, 4 runs (spin-polarised, cell with vacuum, 4 steps): from 63 s (24 atoms, 45 k-points) to 7.2 min (48 atoms, 20 k-points) on 16 vCPUs, summing to 13 min.", "r²SCAN single point, 7 runs (spin-polarised): from 77 s (12 atoms, 819 k-points) to 5.1 min (48 atoms, 35 k-points, cell with vacuum) on 16 vCPUs (Intel Xeon), summing to 20 min.", "Together these used 9.6 vCPU-hours.", "These runs were for 4 cuts of its faces together."]}}